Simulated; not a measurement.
{"material": "amorphous La₂Sr₂O₅ on monolayer MoS₂", "family": "amorphous insulators on monolayer channels", "design": {"channel": "MoS2", "host": "La", "guest": "Sr", "share": 0.5, "nitrogen": 0}, "what": "one cell of amorphous La₂Sr₂O₅", "formula": "La22Sr22O55", "method": "Quenched from the melt with the learned potential PET-MAD, which also gave the vibrations, and relaxed with its cell in r²SCAN (our DFT code). The gap with vibrations is from one snapshot, so its difference from the gap at rest is noisy. A gap is at Γ. It passes over one filled level for every 20 anions, and up to as many empty ones that are spread over fewer than ten atoms. The optical permittivity is from r²SCAN in VASP.", "check_against_measurements": {"summary": "This method failed its check, against 20 barriers for holes by photoemission on MoS₂ and WS₂ of one or more layers. A change of insulator was 1.31 eV off (root mean square), where 0.5 was allowed and predicting no change gives 1.28. The values were 1.0 eV off, and the worst, one each of TiO₂ and ZnO, 2.5 eV. Three changes of channel on silica were 0.95 eV off, against 0.57. Six conduction edges by internal photoemission were from 0.4 eV too low to 1.4 eV too high. These figures are from before hydrogen was tethered to the anions in the melt. The channel's gap, which the barrier for electrons subtracts, is unchecked, as are the density, the permittivity and the bonds.", "properties": {}}, "caveats": ["By our own rule, a cell is partly crystallised if its cations' strongest Bragg peak is over half a perfect crystal's. Glassy ones have 0.15 to 0.4 of it, and some lie between.", "The hybrid's gaps of these glasses can miss those of real films by about 2 eV either way. Silica's is 9.9 eV against a measured 8.9 (Afanas'ev and Stesmans, 2000)."], "quench_ps": 13.8, "partly_crystallised": false, "density_g_cm3": 5.009, "optical_permittivity_zz": 3.59, "gap_ev": {"r2scan": 3.099, "hse06": 4.051, "dielectric_dependent_pbe0": 5.019, "dielectric_dependent_pbe0_with_vibrations": 4.79}, "cations": {"La": {"anions_around": 5.545, "median_bond_angstrom": 2.417}, "Sr": {"anions_around": 5.318, "median_bond_angstrom": 2.524}}, "largest_force_left_ev_angstrom": 0.047, "structure_from_learned_potential": {"lattice_angstrom": [[12.626, 0.0, 0.0], [0.0, 12.626, 0.0], [0.0, 0.0, 12.626]], "sites_fractional": [["O", 0.7955, 0.7131, 0.0043], ["La", 0.1133, 0.5995, 0.9896], ["La", 0.4501, 0.7007, 0.2661], ["O", 0.7319, 0.8112, 0.2924], ["O", 0.6277, 0.5162, 0.9329], ["Sr", 0.0309, 0.091, 0.8463], ["O", 0.6218, 0.0454, 0.6174], ["La", 0.0156, 0.6741, 0.5129], ["Sr", 0.8218, 0.5459, 0.9136], ["O", 0.0168, 0.2926, 0.8159], ["La", 0.9365, 0.81, 0.9193], ["O", 0.4137, 0.1281, 0.6306], ["O", 0.7717, 0.4598, 0.7459], ["O", 0.5104, 0.7864, 0.105], ["O", 0.4239, 0.4653, 0.5227], ["La", 0.1175, 0.2308, 0.2758], ["O", 0.1326, 0.059, 0.2543], ["O", 0.8587, 0.7609, 0.5409], ["La", 0.7713, 0.1441, 0.5618], ["O", 0.6193, 0.3045, 0.2068], ["Sr", 0.7702, 0.2186, 0.2884], ["La", 0.5847, 0.4922, 0.7622], ["O", 0.2684, 0.9121, 0.0768], ["O", 0.1153, 0.1774, 0.0148], ["Sr", 0.4934, 0.6405, 0.5487], ["O", 0.1046, 0.0918, 0.6609], ["O", 0.9982, 0.4817, 0.5555], ["O", 0.295, 0.0074, 0.4862], ["Sr", 0.5757, 0.4092, 0.408], ["Sr", 0.0901, 0.9858, 0.0851], ["La", 0.7197, 0.6688, 0.4103], ["Sr", 0.5271, 0.1513, 0.7819], ["O", 0.1117, 0.6106, 0.372], ["O", 0.6631, 0.5427, 0.5572], ["O", 0.6825, 0.1962, 0.8933], ["O", 0.6547, 0.0663, 0.3701], ["O", 0.9124, 0.9872, 0.9706], ["La", 0.1874, 0.7638, 0.7402], ["O", 0.294, 0.6427, 0.1534], ["O", 0.4598, 0.2366, 0.4204], ["O", 0.2397, 0.6703, 0.8857], ["Sr", 0.4216, 0.002, 0.9953], ["La", 0.8331, 0.2836, 0.8089], ["O", 0.4847, 0.3371, 0.7494], ["Sr", 0.305, 0.9744, 0.2555], ["La", 0.0577, 0.2591, 0.6044], ["La", 0.2731, 0.0318, 0.6814], ["O", 0.8514, 0.0954, 0.7497], ["Sr", 0.9474, 0.9259, 0.6577], ["Sr", 0.5373, 0.8713, 0.7023], ["O", 0.8392, 0.3715, 0.9821], ["La", 0.1465, 0.7186, 0.235], ["O", 0.6227, 0.7861, 0.5456], ["O", 0.3425, 0.8541, 0.6727], ["Sr", 0.7426, 0.9123, 0.4574], ["Sr", 0.6532, 0.3449, 0.0211], ["O", 0.1773, 0.8513, 0.3396], ["O", 0.0617, 0.2024, 0.4367], ["O", 0.2035, 0.3935, 0.3297], ["O", 0.9971, 0.619, 0.8542], ["Sr", 0.5929, 0.9305, 0.2284], ["La", 0.3836, 0.3082, 0.5977], ["O", 0.4459, 0.8702, 0.3471], ["Sr", 0.6157, 0.7277, 0.952], ["O", 0.5652, 0.6794, 0.7592], ["La", 0.7488, 0.0131, 0.8758], ["O", 0.1696, 0.4203, 0.9643], ["La", 0.4613, 0.2289, 0.2308], ["La", 0.8188, 0.4397, 0.5599], ["Sr", 0.3455, 0.7569, 0.0127], ["La", 0.0042, 0.3353, 0.0407], ["La", 0.4918, 0.061, 0.4754], ["La", 0.2401, 0.5093, 0.4739], ["O", 0.0567, 0.5, 0.1381], ["O", 0.8726, 0.2818, 0.6276], ["O", 0.03, 0.7654, 0.095], ["Sr", 0.2549, 0.4548, 0.1598], ["La", 0.2611, 0.2591, 0.9447], ["O", 0.2111, 0.3659, 0.623], ["O", 0.1727, 0.6226, 0.6199], ["Sr", 0.7427, 0.7081, 0.6785], ["O", 0.3418, 0.2936, 0.1034], ["O", 0.9513, 0.2884, 0.2147], ["O", 0.3423, 0.6616, 0.417], ["O", 0.8884, 0.0261, 0.5034], ["La", 0.2852, 0.8239, 0.4847], ["Sr", 0.9959, 0.4634, 0.3161], ["O", 0.8728, 0.6014, 0.3442], ["O", 0.0733, 0.892, 0.8139], ["O", 0.3394, 0.113, 0.8576], ["Sr", 0.0836, 0.0075, 0.4416], ["O", 0.5688, 0.9464, 0.879], ["O", 0.8069, 0.8509, 0.7897], ["Sr", 0.0985, 0.4818, 0.737], ["Sr", 0.8565, 0.7195, 0.1814], ["O", 0.5671, 0.5917, 0.3425], ["O", 0.7419, 0.3104, 0.4486], ["O", 0.4627, 0.0648, 0.1707], ["O", 0.1057, 0.8376, 0.5697]]}, "structure_after_r2scan": {"lattice_angstrom": [[12.191, -0.584, 0.684], [-0.584, 12.779, -0.414], [0.684, -0.414, 12.555]], "sites_fractional": [["O", 0.8188, 0.6678, 0.9948], ["La", 0.1399, 0.6223, 0.9988], ["La", 0.4639, 0.6949, 0.2688], ["O", 0.7353, 0.8239, 0.3215], ["O", 0.6287, 0.5187, 0.9168], ["Sr", 0.0585, 0.1077, 0.8653], ["O", 0.6484, 0.0903, 0.5697], ["La", 0.0119, 0.6717, 0.5529], ["Sr", 0.8381, 0.5254, 0.8733], ["O", 0.0164, 0.2928, 0.8091], ["La", 0.932, 0.8026, 0.9264], ["O", 0.4205, 0.1359, 0.6127], ["O", 0.6786, 0.3584, 0.7415], ["O", 0.5529, 0.7669, 0.1209], ["O", 0.4088, 0.4575, 0.5164], ["La", 0.1008, 0.2223, 0.2435], ["O", 0.1509, 0.0577, 0.2417], ["O", 0.8667, 0.7781, 0.5458], ["La", 0.8161, 0.1655, 0.4655], ["O", 0.5925, 0.3459, 0.2059], ["Sr", 0.7369, 0.2374, 0.2298], ["La", 0.5432, 0.4906, 0.7678], ["O", 0.3152, 0.9323, 0.0703], ["O", 0.1259, 0.2147, 0.0245], ["Sr", 0.4801, 0.6369, 0.5494], ["O", 0.1153, 0.0873, 0.6738], ["O", 0.8801, 0.5675, 0.669], ["O", 0.2933, 0.0066, 0.4723], ["Sr", 0.584, 0.4231, 0.3982], ["Sr", 0.1342, 0.9509, 0.0686], ["La", 0.7435, 0.6838, 0.4163], ["Sr", 0.5518, 0.1877, 0.7352], ["O", 0.0753, 0.5597, 0.4033], ["O", 0.6447, 0.5326, 0.5824], ["O", 0.6427, 0.1593, 0.9047], ["O", 0.6962, 0.0847, 0.3387], ["O", 0.8068, 0.9076, 0.0509], ["La", 0.1861, 0.7575, 0.756], ["O", 0.2873, 0.6507, 0.1537], ["O", 0.4713, 0.246, 0.4143], ["O", 0.2749, 0.7026, 0.8884], ["Sr", 0.4491, 0.0623, 0.9918], ["La", 0.816, 0.2455, 0.813], ["O", 0.4102, 0.3418, 0.7561], ["Sr", 0.3235, 0.9679, 0.2563], ["La", 0.044, 0.2234, 0.6036], ["La", 0.2808, 0.023, 0.6824], ["O", 0.8747, 0.0767, 0.8218], ["Sr", 0.9489, 0.9364, 0.6749], ["Sr", 0.515, 0.8419, 0.7362], ["O", 0.8262, 0.3614, 0.9668], ["La", 0.1062, 0.6836, 0.2594], ["O", 0.6224, 0.7833, 0.5704], ["O", 0.3456, 0.8496, 0.6614], ["Sr", 0.737, 0.9248, 0.4952], ["Sr", 0.6159, 0.3573, 0.0096], ["O", 0.158, 0.829, 0.355], ["O", 0.0221, 0.2064, 0.4158], ["O", 0.2528, 0.3555, 0.285], ["O", 0.0385, 0.636, 0.8575], ["Sr", 0.6371, 0.9289, 0.2153], ["La", 0.3599, 0.299, 0.5789], ["O", 0.4553, 0.8687, 0.3435], ["Sr", 0.6433, 0.7099, 0.955], ["O", 0.546, 0.6719, 0.7813], ["La", 0.7275, 0.9857, 0.9189], ["O", 0.1896, 0.4397, 0.9383], ["La", 0.4241, 0.2567, 0.2331], ["La", 0.7845, 0.4239, 0.5901], ["Sr", 0.3974, 0.7822, 0.0121], ["La", 0.0071, 0.3501, 0.021], ["La", 0.5088, 0.0776, 0.4475], ["La", 0.2323, 0.4935, 0.4584], ["O", 0.0708, 0.497, 0.1419], ["O", 0.8665, 0.2708, 0.6225], ["O", 0.0471, 0.7685, 0.0992], ["Sr", 0.2688, 0.4599, 0.1302], ["La", 0.2952, 0.2809, 0.9121], ["O", 0.1823, 0.3604, 0.5917], ["O", 0.1712, 0.6083, 0.6242], ["Sr", 0.7361, 0.7008, 0.6832], ["O", 0.4043, 0.3117, 0.0478], ["O", 0.935, 0.2836, 0.1891], ["O", 0.3348, 0.6537, 0.4197], ["O", 0.91, 0.0343, 0.5281], ["La", 0.2876, 0.8238, 0.4804], ["Sr", 0.938, 0.4544, 0.3003], ["O", 0.897, 0.638, 0.3013], ["O", 0.0901, 0.9136, 0.8642], ["O", 0.3396, 0.1135, 0.8458], ["Sr", 0.0902, 0.9996, 0.4246], ["O", 0.5475, 0.91, 0.9144], ["O", 0.7991, 0.8367, 0.8143], ["Sr", 0.1298, 0.4684, 0.7553], ["Sr", 0.8462, 0.7505, 0.1676], ["O", 0.5778, 0.6065, 0.3628], ["O", 0.7724, 0.3506, 0.4065], ["O", 0.4791, 0.0927, 0.194], ["O", 0.1088, 0.831, 0.6092]]}, "run_times": ["r²SCAN and HSE06 on the channel in our DFT code, 2 runs (3 to 12 atoms): 8 to 30 s each on 16 vCPUs (AMD EPYC, Intel Xeon).", "melt, quench and vibrations of the glass with PET-MAD, 6 runs (99 atoms): 923 to 1,396 s each on 4 vCPUs (AMD EPYC, Intel Xeon).", "r²SCAN relaxation of the glass in our DFT code, 6 runs (99 atoms): 155 to 805 s each on 16 vCPUs (AMD EPYC, Intel Xeon).", "levels of the glass in our DFT code, once with HSE06 and twice with dielectric-dependent PBE0, 6 runs (99 atoms): 366 to 593 s each on 16 vCPUs (AMD EPYC).", "melt and quench of the film with PET-MAD, 16 runs (120 atoms): 720 to 1,402 s each on 4 vCPUs (AMD EPYC, Intel Xeon).", "relaxation of the sheet on the film with PET-MAD and D3, 16 runs (156 atoms): 242 to 757 s each on 4 vCPUs (AMD EPYC, Intel Xeon).", "r²SCAN+rVV10 relaxation of the stack in our DFT code, 16 runs (156 atoms): 91 to 302 s each on 16 vCPUs (AMD EPYC)."]}